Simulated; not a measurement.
{"formula": "K8I4BrCl3", "space_group": "R-3m", "property": "electric field gradients and quadrupole couplings", "method": {"name": "r²SCAN+rVV10", "program": "dft", "known_error": "In our tests on 74 crystals, 83 quadrupole couplings of various elements lay typically 10% from the measured ones, and within 25% four times in five, though small ones can be far off."}, "notes": ["The gradients are for atoms at rest. Vzz is the tensor's principal value of largest size. A coupling is the size of eQVzz/h, for the isotope's tabulated quadrupole moment Q (Stone, IAEA, INDC(NDS)-0833, 2021). A site's number counts its element's sites in the structure's order.", "Spin–orbit coupling is left out, which can move the gradients at and beside I. In our tests it moved some heavy elements' by next to nothing, and Bi's in Bi₂Se₃ by over half.", "The remaining notes are on the crystal's structure and ground state.", "The gap of a halide in r²SCAN+rVV10 is typically 25 to 35% too narrow, by our tests.", "With spin–orbit coupling a gap in r²SCAN+rVV10 is usually too narrow, so it needn't be nearer the real one than the gap without."], "caution": "Some of these results are doubtful; see the notes after them.", "structure": {"cell": {"a": 9.4, "c": 23.138}, "sites": [["K", "6c", 0, 0, 0.2401], ["K", "18h", 0.1638, 0.8362, 0.0922], ["I", "3a", 0, 0, 0], ["I", "9e", 0.5, 0, 0], ["Br", "3b", 0, 0, 0.5], ["Cl", "9d", 0.5, 0, 0.5]], "relaxed_in": "r²SCAN+rVV10", "starting_structure": "a calculated one from the Alexandria database"}, "values": {"sites": {"K1": {"Vzz_1e21_V_per_m2": 0.135, "asymmetry": 0.0, "isotope": "39K", "quadrupole_coupling_size_MHz": 0.197, "highest_NQR_line_MHz": 0.099}, "K2": {"Vzz_1e21_V_per_m2": 0.144, "asymmetry": 0.95, "isotope": "39K", "quadrupole_coupling_size_MHz": 0.21, "highest_NQR_line_MHz": 0.12}, "I1": {"Vzz_1e21_V_per_m2": 5.53, "asymmetry": 0.0, "isotope": "127I", "quadrupole_coupling_size_MHz": 92.0, "highest_NQR_line_MHz": 27.6}, "I2": {"Vzz_1e21_V_per_m2": 4.95, "asymmetry": 0.26, "isotope": "127I", "quadrupole_coupling_size_MHz": 82.3, "highest_NQR_line_MHz": 24.4}, "Br": {"Vzz_1e21_V_per_m2": -2.79, "asymmetry": 0.0, "isotope": "79Br", "quadrupole_coupling_size_MHz": 20.8, "highest_NQR_line_MHz": 10.4}, "Cl": {"Vzz_1e21_V_per_m2": -1.08, "asymmetry": 0.36, "Vzz_axis": "along c", "isotope": "35Cl", "quadrupole_coupling_size_MHz": 2.14, "highest_NQR_line_MHz": 1.09}}}, "ground_state": {"method": "r²SCAN+rVV10", "program": "dft", "energy_above_hull_meV_per_atom": 16, "magnetic_order": "none"}, "notes_on_the_results": {"notes": ["By Löwdin's projections, Cl's p orbital along the axis of Vzz holds 1.94 electrons, and the two across it 1.93 each on average. These counts move charge from anions to cations, so they compare only between sites with like neighbours, and to about 0.03 electron. In our tests an imbalance of under 0.2 electron followed the gradient poorly.", "Where the asymmetry is near 1, Vzz's sign and axis say little."]}, "run_times": {"this_property": ["r²SCAN+rVV10 single point with electric field gradients (16 atoms, 4×4×4 k-mesh): 32 s on 4 vCPUs (Intel Xeon).", "r²SCAN+rVV10 single point (16 atoms, 4×4×4 k-mesh): 44 s on 4 vCPUs (Intel Xeon).", "Together these used 5.1 vCPU-minutes."]}}